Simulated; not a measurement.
{"series": "Guests making the same hops into vacancies of amorphous NbN, in which only the guest changes", "guest": "Mg", "host": "amorphous NbN", "what": "One Mg atom on a site of Nb, hopping into a vacancy of that site's element beside it. A real glass needn't diffuse by vacancies, which can close up, above all when it's warm.", "method": "Plane-wave PAW DFT in our DFT code, in neutral cells at the host's own lattice, with a Gaussian smearing of 0.1 eV and no vibrational terms. r²SCAN relaxed the atoms to about 0.025 eV/Å, and ran climbing-image elastic bands to 0.06, at the one k-point (¼, ¼, ¼) and without the program's default test that a top has only one unstable direction. Its energies are single points with a search for lower electronic states, on a shifted 2×2×2 mesh, with a smooth cutoff centred on 510 eV, and are extrapolated to no smearing. PBEsol and RPBE have the same structures, scaled to the host's volume in that functional, with no relaxation or search of their own, so a very low barrier can come out negative. They start from r²SCAN's state, or for a foreign guest from V to Ni afresh, with a moment on it.", "search": "The learned potential PET-MAD-S 1.6 tried 24 random vacancies, each with up to three of its nearest like atoms. 23 stayed open at both ends of a hop with a barrier, and each took its easiest such hop. r²SCAN ran 12 of them for the host's own atom, and these are among those that it confirmed. So they aren't a fair sample of all its sites, and probably favour that atom over a guest. A guest starts from that atom's band. The potential also relaxed three bowed paths for it, and r²SCAN ran the lowest that went another way, if that was about as low. Other neighbours' hops, and the vacancy's way back round the guest, weren't tried.", "definitions": "The substitution energy is that of exchanging a host atom for the guest, with both elements as reservoirs. It and the binding count from any lower state to which the host relaxed once its atom was put back (host_settled_by_eV). A vacancy's formation energy is against its own element too. The binding is positive where the guest makes the vacancy cheaper to form. The barrier is the path's top over its start. The activation over the host's own atom is the guest's barrier, less that atom's on the same hop and less the binding. An element's reference is its crystal, relaxed in each functional: hexagonal close-packed Mg; body-centred cubic Nb. A rate is (kT/h) exp(−barrier/kT), with that prefactor assumed, for a guest that is already at the start. It ignores the hop back, and so is no rate of diffusion. Neighbours lie within 0.45 Å of the sum of the two covalent radii. Charges and volumes are Bader's, and are null where the program warned of unstable basins at or beside the guest, and for Be, whose charges proved erratic. Moments are Hirshfeld's, and in a host that is otherwise no magnet a small one on the cell alone may be an artefact. atoms_near lists those within 3.6 Å of the guest, by their x, y and z from it in Å. band is at the one k-point, and gives each image's distance of the guest from its start in Å, and its energy in eV. Of the other bands, an unfinished one was usually stopped as too high, so its top is no saddle, and one to no well ends under 0.05 eV below its top. band's_warnings are the program's own codes. estimated_change_at_a_relaxed_volume_eV comes from the pressures and the bulk modulus, and isn't included in any value.", "lab_check": "This sort of host hasn't been checked. In metallic glasses, changes between guests in the main method's mean activation over the host's own atom missed those in measured activation energies of diffusion by 105% of their size.", "known_errors": "Sites differ, and one guest's barriers in one host scatter by a median 60% of their mean. A missed path leaves a barrier too high. Twice as many bowed paths from another seed moved 48 barriers by a mean of 0.000 eV (0.0% of their mean size). Going from the one k-point to the mesh moved 1309 barriers of voids and vacancies by a mean of 0.05 eV (5% of their mean size), and a 3×3×3 mesh then moved 16 voids' barriers by a mean of 0.02 eV (1% of their mean size). VASP's r²SCAN, on the same structures, differed from 23 barriers by a mean of 0.005 eV (0.5% of their mean size). The test of a top's order left 13 voids' barriers unchanged, 12 of them in metallic glasses. Three more, in trial cells of nitrides, gave no comparison, as the repeat found a lower start. No larger cell was tried.", "the_host": {"cells": "3 periodic cells with no surface, chosen from four or five for a low energy and no strong Bragg peak, though so small a cell can be partly ordered or demixed. Learned potentials quenched them from the melt (NEP89, under 1 GPa, at about 100 K/ps; PET-MAD-S 1.6 at about 200 K/ps), with springs to keep hot anions from pairing. The learned PET-MAD-S 1.6 annealed each briefly and kept whichever of 500 or more local disturbances, swaps of unlike atoms among them, lowered it, and r²SCAN relaxed it to about zero stress. Such a glass can still settle further, and a deposited film can be more porous, less pure or crystalline.", "atoms_in_a_cell": {"N": 56, "Nb": 56}, "in_r²SCAN_without_spin": {"density_g_cm3": 7.47, "one_cell's_rough_bulk_modulus_GPa": 240, "states_at_the_Fermi_level_per_eV_and_atom": 0.36, "mean_Bader_charges_e": {"N": -1.64, "Nb": 1.64}}}, "over_the_hops": {"on_Nb_sites": {"substitution_energy_eV": {"count": 4, "mean": {"r²SCAN": 0.53, "PBEsol": 0.74, "RPBE": 0.53}, "r²SCAN's_range": [0.03, 1.02], "r²SCAN's_standard_error": 0.2, "methods'_agreement_beyond_0.05_eV": {"on_each_member's_sign": {"agree": 3, "disagree": 0, "too_close_to_tell": 1}, "on_each_pair's_order": {"agree": 5, "disagree": 0, "too_close_to_tell": 1}}}, "binding_to_the_vacancy_eV": {"count": 2, "mean": {"r²SCAN": 0.13, "PBEsol": 0.07, "RPBE": 0.08}, "r²SCAN's_range": [-0.07, 0.32], "r²SCAN's_standard_error": 0.2, "methods'_agreement_beyond_0.05_eV": {"on_each_member's_sign": {"agree": 2, "disagree": 0}, "on_each_pair's_order": {"agree": 1, "disagree": 0}}}, "barrier_eV": {"count": 2, "mean": {"r²SCAN": 0.74, "PBEsol": 0.81, "RPBE": 0.74}, "r²SCAN's_range": [0.5, 0.99], "r²SCAN's_standard_error": 0.24, "methods'_agreement_beyond_0.05_eV": {"on_each_member's_sign": {"agree": 2, "disagree": 0}, "on_each_pair's_order": {"agree": 1, "disagree": 0}}}, "activation_over_the_host's_own_atom_eV": {"count": 2, "mean": {"r²SCAN": -1.6, "PBEsol": -1.6, "RPBE": -1.52}, "r²SCAN's_range": [-1.83, -1.37], "r²SCAN's_standard_error": 0.23, "methods'_agreement_beyond_0.05_eV": {"on_each_member's_sign": {"agree": 2, "disagree": 0}, "on_each_pair's_order": {"agree": 1, "disagree": 0}}}}}, "hops": [{"hop": 1, "cell": 1, "between_sites_of": "Nb", "barrier_eV": {"r²SCAN": 0.5, "PBEsol": 0.58, "RPBE": 0.55}, "end_over_start_eV": {"r²SCAN": -0.19, "PBEsol": -0.01, "RPBE": -0.07}, "substitution_energy_eV": {"r²SCAN": 1.02, "PBEsol": 1.14, "RPBE": 0.96}, "binding_to_the_vacancy_eV": {"r²SCAN": 0.32, "PBEsol": 0.31, "RPBE": 0.24}, "activation_over_the_host's_own_atom_eV": {"r²SCAN": -1.83, "PBEsol": -1.82, "RPBE": -1.76}, "barrier_of_the_host's_own_atom_eV": {"r²SCAN": 2.01, "PBEsol": 2.09, "RPBE": 2.08}, "vacancy's_formation_energy_with_no_guest_eV": {"r²SCAN": 2.14, "PBEsol": 2.45, "RPBE": 1.7}, "log10_of_the_hop's_rate_per_s": {"100 °C": {"r²SCAN": 6.1, "PBEsol": 5.0, "RPBE": 5.4, "spread": 1.1}, "400 °C": {"r²SCAN": 9.4, "PBEsol": 8.8, "RPBE": 9.0, "spread": 0.6}}, "in_r²SCAN": {"with_no_vacancy": {"distance_from_the_site_Å": 0.1, "neighbours": {"N": {"count": 5, "shortest_Å": 2.14, "mean_Å": 2.22}, "Nb": {"count": 10, "shortest_Å": 2.85, "mean_Å": 3.07}}, "charge_e": 1.69, "volume_Å³": 4.8, "moment_μB": 0.0}, "at_the_start": {"neighbours": {"N": {"count": 5, "shortest_Å": 2.08, "mean_Å": 2.24}, "Nb": {"count": 10, "shortest_Å": 3.05, "mean_Å": 3.19}}, "charge_e": 1.71, "volume_Å³": 5.2, "moment_μB": 0.0, "atoms_near": "N 0.96 0.96 1.57; N 0.66 -1.93 -0.72; N -0.57 2.02 -0.68; N -0.93 -1.03 1.85; N -0.97 -0.31 -2.21; Nb -0.37 -2.85 1.03; Nb -0.66 0.86 2.86; Nb -2.33 1.96 0.61; Nb 0.85 2.91 0.72; Nb 1.08 -0.97 -2.76; Nb -1.44 -2.28 -1.59; Nb -2.88 -0.88 0.92; Nb 0.85 1.94 -2.35; N 2.55 0.38 -2.22; N -3.35 0.45 -0.72; Nb -2.11 1.66 -2.24; Nb 2.48 -2.46 0.10; N 2.36 2.52 -0.65"}, "at_the_top": {"neighbours": {"N": {"count": 4, "shortest_Å": 2.0, "mean_Å": 2.26}, "Nb": {"count": 5, "shortest_Å": 2.88, "mean_Å": 3.07}}, "charge_e": 1.72, "volume_Å³": 5.7, "moment_μB": 0.0, "atoms_near": "N -0.05 0.83 1.82; N -0.34 -2.06 -0.48; N 1.42 0.23 -1.89; N -1.60 1.87 -0.49; N 1.30 2.36 -0.42; Nb -0.24 1.85 -2.20; N -1.98 -0.43 -2.13; Nb 0.02 -1.10 -2.73; Nb -0.21 2.79 0.97; Nb 1.44 -2.68 0.35; N 2.83 -1.19 0.19; N -2.03 -1.16 2.09; Nb -1.43 -2.93 1.24; Nb -1.68 0.70 3.04"}, "moving_most_across_the_top": "the guest", "at_the_end": {"neighbours": {"N": {"count": 5, "shortest_Å": 2.09, "mean_Å": 2.14}, "Nb": {"count": 9, "shortest_Å": 3.0, "mean_Å": 3.15}}, "charge_e": 1.72, "volume_Å³": 5.0, "moment_μB": 0.0}, "jump_Å": 2.46, "neighbours_left_behind": 10, "other_atoms_that_moved_over_1_Å": [], "band": [[0.0, 0.0], [0.1, 0.03], [0.4, 0.24], [0.8, 0.48], [1.1, 0.55], [1.4, 0.45], [1.6, 0.33], [1.9, 0.15], [2.1, 0.0], [2.3, -0.12], [2.5, -0.15]], "moved_with_spin": false, "rise_in_the_cell's_pressure_from_start_to_top_GPa": -0.11, "estimated_change_at_a_relaxed_volume_eV": {"barrier": 0.0}}}, {"hop": 2, "cell": 1, "between_sites_of": "Nb", "no_barrier": "From both sites the guest relaxed to within 1 Å of one place, so it makes no hop between them.", "no_binding": "The guest's places with and without the vacancy are 2.8 Å apart, so the difference between two sites would count as binding.", "doubts": ["At the start, the guest lies over 1 Å from its place in the hop of the host's own atom."], "substitution_energy_eV": {"r²SCAN": 0.55, "PBEsol": 0.81, "RPBE": 0.6}, "barrier_of_the_host's_own_atom_eV": {"r²SCAN": 0.76, "PBEsol": 0.9, "RPBE": 0.91}, "vacancy's_formation_energy_with_no_guest_eV": {"r²SCAN": 1.62, "PBEsol": 2.1, "RPBE": 1.29}, "in_r²SCAN": {"with_no_vacancy": {"distance_from_the_site_Å": 0.1, "neighbours": {"N": {"count": 5, "shortest_Å": 2.09, "mean_Å": 2.23}, "Nb": {"count": 10, "shortest_Å": 2.88, "mean_Å": 3.05}}, "charge_e": 1.69, "volume_Å³": 4.9, "moment_μB": 0.0}, "at_the_start": {"neighbours": {"N": {"count": 6, "shortest_Å": 2.09, "mean_Å": 2.24}, "Nb": {"count": 9, "shortest_Å": 2.91, "mean_Å": 3.08}}, "charge_e": 1.73, "volume_Å³": 4.7, "moment_μB": 0.0, "atoms_near": "N 1.03 -1.52 -1.01; N 0.60 1.28 1.60; N -1.73 -1.28 0.25; N 0.95 1.38 -1.54; N -1.70 1.51 0.03; N 0.44 -1.68 1.76; N -1.59 -0.27 -2.28; Nb -1.43 1.43 2.09; Nb -0.35 -2.88 0.17; Nb 2.50 -0.12 -1.71; Nb 1.71 2.52 0.06; Nb -0.95 2.41 -1.69; Nb -3.01 -0.02 -0.76; Nb 0.05 -1.42 -2.84; Nb -1.66 -1.44 2.33; N 3.12 0.83 0.09; Nb 0.93 -0.26 3.08"}}}, {"hop": 3, "cell": 2, "between_sites_of": "Nb", "barrier_eV": {"r²SCAN": 0.99, "PBEsol": 1.04, "RPBE": 0.92}, "end_over_start_eV": {"r²SCAN": 0.86, "PBEsol": 0.94, "RPBE": 0.8}, "substitution_energy_eV": {"r²SCAN": 0.03, "PBEsol": 0.22, "RPBE": 0.0}, "binding_to_the_vacancy_eV": {"r²SCAN": -0.07, "PBEsol": -0.16, "RPBE": -0.07}, "activation_over_the_host's_own_atom_eV": {"r²SCAN": -1.37, "PBEsol": -1.38, "RPBE": -1.28}, "barrier_of_the_host's_own_atom_eV": {"r²SCAN": 2.43, "PBEsol": 2.58, "RPBE": 2.27}, "vacancy's_formation_energy_with_no_guest_eV": {"r²SCAN": 0.37, "PBEsol": 0.47, "RPBE": -0.12}, "log10_of_the_hop's_rate_per_s": {"100 °C": {"r²SCAN": -0.4, "PBEsol": -1.1, "RPBE": 0.5, "spread": 1.6}, "400 °C": {"r²SCAN": 5.8, "PBEsol": 5.4, "RPBE": 6.3, "spread": 0.9}}, "in_r²SCAN": {"with_no_vacancy": {"distance_from_the_site_Å": 0.3, "neighbours": {"N": {"count": 6, "shortest_Å": 2.15, "mean_Å": 2.25}, "Nb": {"count": 10, "shortest_Å": 3.0, "mean_Å": 3.21}}, "charge_e": 1.73, "volume_Å³": 4.9, "moment_μB": 0.0}, "at_the_start": {"neighbours": {"N": {"count": 5, "shortest_Å": 2.2, "mean_Å": 2.22}, "Nb": {"count": 9, "shortest_Å": 3.07, "mean_Å": 3.26}}, "charge_e": 1.74, "volume_Å³": 5.2, "moment_μB": 0.0, "atoms_near": "N -1.48 1.17 1.12; N 0.78 -2.03 -0.40; N 1.49 1.24 -1.08; N -1.77 -0.85 -1.03; N 1.43 0.22 1.74; N -1.08 -1.77 1.82; Nb -0.70 -2.44 -1.73; Nb 2.42 1.85 0.67; Nb 0.07 1.68 2.64; Nb 2.46 -1.60 1.10; Nb -3.04 0.77 -0.22; Nb 0.47 -1.18 3.12; Nb 3.15 -0.08 -1.38; Nb -1.97 0.24 -2.86; Nb 0.80 1.17 -3.20; Nb -2.73 -2.19 0.42; Nb -2.34 -0.18 2.68"}, "at_the_top": {"neighbours": {"N": {"count": 3, "shortest_Å": 2.04, "mean_Å": 2.06}, "Nb": {"count": 6, "shortest_Å": 3.04, "mean_Å": 3.13}}, "charge_e": 1.72, "volume_Å³": 5.8, "moment_μB": 0.0, "atoms_near": "N 1.90 -0.26 -0.67; N -1.23 -0.41 1.58; N -1.64 0.39 -1.27; N 1.48 1.66 1.97; N -1.56 -2.49 -0.63; N -1.34 2.56 0.95; Nb -2.90 -0.89 0.14; Nb 2.82 0.25 1.16; Nb 1.19 -0.40 -2.81; N 0.95 1.75 -2.37; Nb 0.41 0.07 3.09; Nb -1.58 -1.35 -2.41; N 1.84 -1.36 2.21; Nb -2.62 1.95 -0.52"}, "moving_most_across_the_top": "the guest", "at_the_end": {"neighbours": {"N": {"count": 5, "shortest_Å": 2.13, "mean_Å": 2.25}, "Nb": {"count": 8, "shortest_Å": 3.01, "mean_Å": 3.22}}, "charge_e": 1.73, "volume_Å³": 5.3, "moment_μB": 0.0}, "jump_Å": 2.37, "neighbours_left_behind": 8, "other_atoms_that_moved_over_1_Å": [], "band": [[0.0, 0.0], [0.2, 0.1], [0.6, 0.51], [0.9, 0.75], [1.3, 0.92], [1.7, 1.0], [1.9, 0.98], [2.2, 0.89], [2.4, 0.85]], "moved_with_spin": false, "rise_in_the_cell's_pressure_from_start_to_top_GPa": 0.37, "estimated_change_at_a_relaxed_volume_eV": {"barrier": 0.0}}}, {"hop": 4, "cell": 3, "between_sites_of": "Nb", "no_barrier": "The guest hardly rests at its start, as its path rises by under 0.05 eV, on the band or in the single points.", "no_binding": "The pair falls from its start with hardly any barrier, so that is no resting place.", "substitution_energy_eV": {"r²SCAN": 0.51, "PBEsol": 0.8, "RPBE": 0.55}, "barrier_of_the_host's_own_atom_eV": {"r²SCAN": 0.47, "PBEsol": 0.57, "RPBE": 0.51}, "vacancy's_formation_energy_with_no_guest_eV": {"r²SCAN": 1.53, "PBEsol": 1.88, "RPBE": 1.11}, "in_r²SCAN": {"with_no_vacancy": {"distance_from_the_site_Å": 0.1, "neighbours": {"N": {"count": 5, "shortest_Å": 2.11, "mean_Å": 2.15}, "Nb": {"count": 8, "shortest_Å": 2.81, "mean_Å": 3.02}}, "charge_e": 1.69, "volume_Å³": 4.7, "moment_μB": 0.0}, "at_the_start": {"neighbours": {"N": {"count": 5, "shortest_Å": 2.06, "mean_Å": 2.19}, "Nb": {"count": 6, "shortest_Å": 2.77, "mean_Å": 3.06}}, "charge_e": 1.71, "volume_Å³": 5.1, "moment_μB": 0.0, "atoms_near": "N 0.73 0.05 -1.93; N 1.37 -1.20 1.07; N -0.27 1.38 1.64; N -1.93 1.01 -0.53; N -1.36 -1.62 1.12; Nb 1.12 0.08 2.53; Nb -1.08 1.34 -2.39; Nb -2.86 -0.29 0.81; Nb -0.15 -1.51 -2.67; N 2.11 2.21 0.45; Nb 0.30 -2.92 1.43; Nb -1.72 2.74 0.76; Nb -2.31 -2.69 -0.58"}}}], "run_times": ["r²SCAN relaxations and elastic bands in our DFT code, for a hop into a vacancy, 3 runs (111 atoms): 34 to 56 s each on one H200.", "searches for lower electronic states, and single points in r²SCAN, PBEsol and RPBE, in our DFT code, 7 runs (111 to 112 atoms): 28 to 86 s each on one H200.", "a search for paths on the learned potential PET-MAD-S 1.6, 4 runs (111 atoms): 699 to 718 s each on 4 vCPUs (AMD EPYC).", "r²SCAN relaxations and elastic bands in our DFT code, for a hop into a vacancy, 5 runs (111 atoms): 18 to 35 s each on one H100.", "searches for lower electronic states, and single points in r²SCAN, PBEsol and RPBE, in our DFT code, 8 runs (111 to 112 atoms): 28 to 116 s each on one H100.", "r²SCAN relaxations in our DFT code, of a guest on the host's site, 4 runs (112 atoms): 120 to 153 s each on 8 vCPUs (AMD EPYC, Intel Xeon).", "r²SCAN relaxation of an element's crystal in our DFT code, 2 runs (1 to 2 atoms): 7 to 9 s each on 8 vCPUs (AMD EPYC).", "PBEsol relaxation of an element's crystal in our DFT code, 2 runs (1 to 2 atoms): 6 to 7 s each on 8 vCPUs (AMD EPYC).", "RPBE relaxation of an element's crystal in our DFT code, 2 runs (1 to 2 atoms): 6 to 7 s each on 8 vCPUs (AMD EPYC)."]}